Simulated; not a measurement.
{"formula": "Mg3Te2Se", "space_group": "Cc", "property": "spontaneous polarisation and its reversal", "method": {"name": "r²SCAN+rVV10, by the Berry phase along a path from a relaxed non-polar structure, at 0 K", "program": "The DFT code, with our own scripts for that structure, the path, the branch and the barrier", "known_error": "The error of these figures isn't known, since our tests against measurement counted no such run."}, "notes": ["Of six far references that were found, DFT was given only the one that a learned potential, PET-OMat, chose after relaxing each itself. No value here is the potential's.", "The search can miss a real ferroelectric, as in our tests it did NaNO₂, which reverses by turning its groups.", "The values leave out spin–orbit coupling.", "The remaining notes are on the crystal's structure and ground state.", "The gap in r²SCAN+rVV10 is typically 20 to 30% too narrow, by our tests.", "With spin–orbit coupling a gap in r²SCAN+rVV10 is usually too narrow, so it needn't be nearer the real one than the gap without."], "caution": "Some of these results are doubtful; see the notes after them.", "structure": {"cell": {"a": 7.672, "b": 13.301, "c": 7.658, "beta": 109.33}, "sites": [["Mg", "4a", 0, 0.0735, 0], ["Mg", "4a", 0.0055, 0.239, 0.5225], ["Mg", "4a", 0.0302, 0.416, 0.023], ["Te", "4a", 0.3851, 0.0843, 0.1393], ["Te", "4a", 0.3874, 0.254, 0.6392], ["Se", "4a", 0.3868, 0.4202, 0.1406]], "relaxed_in": "r²SCAN+rVV10", "starting_structure": "a calculated one from the Alexandria database"}, "values": {"spontaneous_polarisation_μC_per_cm2": null, "switching_barrier_upper_bound_meV_per_atom": null, "polar_well_depth_upper_bound_meV_per_atom": null, "ideal_switching_field_upper_bound_MV_per_cm": null}, "ground_state": {"method": "r²SCAN+rVV10", "program": "dft", "energy_above_hull_meV_per_atom": 18, "magnetic_order": "none"}, "notes_on_the_results": {"notes": ["This run failed a check, so its figures are only in these notes, as calculated, and aren't given as values. The route that was found is so long and so high that it says little of the crystal's own polarisation.", "The polarisation came out as 57.8 μC/cm², along [1 0 1]. The polarisation is the change from the reference, a non-polar structure halfway to the reversed crystal, on the one branch that the Berry phase follows over 11 points of a path from there to the crystal, which are interpolated and not relaxed. It is the charge that this route carries, and one that moves other atoms, or turns whole molecules, can give another size or the opposite sign.", "Relaxed with its symmetry held, the reference has space group Immm, and came out 31.2 meV per atom above the crystal.", "With its own axes and origin, it has a = 4.073 Å, b = 5.784 Å and c = 12.28 Å, with Mg at 2a (0, 0, 0), Mg at 4i (0, 0, 0.3489), Te at 4j (0.5, 0, 0.1684) and Se at 2d (0.5, 0, 0.5).", "From the reference to the crystal, the crystal's sites move along the polarisation by Mg1 +0.99, Mg2 +1.11, Mg3 +1.22, Te1 −0.01, Te2 0.00 and Se 0.00 Å, measured from the mean of the Se atoms. The largest shift in any direction is 1.66 Å, of Mg.", "Barrier to reversal: at most 177 meV per atom, at 44% of the way from the crystal to the reference. The points between the two are interpolated and not relaxed, so the hump may be far smaller or absent on a better path, and another route could be easier. Without the hump, the barrier would be the reference's own height.", "Ideal switching field: at most 93.3 MV/cm, from the path's steepest slope of the energy against the polarisation, with the whole crystal turning over at once. Real crystals switch at far lower fields, by moving the walls between domains, if they don't break down first.", "The path has a gap at every point that was calculated, and the reference's is 1.04 eV.", "The search found only far references, which take a large shear, or a shift of over 1.2 Å for some atom or 0.56 Å as a root mean square. A real crystal may well not switch by so long a route."]}, "run_times": {"this_property": ["The learned potential PET-OMat, screening of polarisation-switching paths (12 atoms, 6 paths): 21 s on 4 vCPUs (AMD EPYC).", "r²SCAN+rVV10 relaxation, 3 runs (12 atoms): from 7 s (36 k-points, 4 steps) to 15 s (3×3×3 k-mesh, 11 steps) on 16 vCPUs (AMD EPYC), summing to 35 s.", "r²SCAN+rVV10 single point (6 atoms, 243 k-points): 13 s on 4 vCPUs (AMD EPYC).", "r²SCAN+rVV10 single point with band energies, 2 runs (6 atoms, 64 k-points): 9 s (bands at 30 k-points) and 15 s (bands at 138 k-points) on 4 vCPUs (AMD EPYC).", "r²SCAN+rVV10 single point with Berry-phase polarisation, 11 runs (12 atoms, 5×5×5 k-mesh): 35 to 62 s each on 16 vCPUs (AMD EPYC), summing to 8.9 min.", "Together these used 2.6 vCPU-hours."]}}